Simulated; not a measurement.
{"formula": "EuMn2As2", "space_group": "P-3m1", "property": "plasma frequency and Fermi velocity", "method": {"name": "r²SCAN", "program": "The DFT code and BoltzTraP2 26.3.1", "known_error": "In our tests on 28 metals, its plasma frequencies missed the measured ones by 13% in the median and were mostly too high, most of all in the magnets Fe and FeSn, at 1.7 and 2.6 times the measured."}, "notes": ["BoltzTraP2 interpolated the bands from 604 irreducible k-points. The sums over the Fermi surface are at 300 K, without spin–orbit coupling. The plasma frequency is Drude's, unscreened. All electrons are taken to have one mean free path λ, which isn't calculated. Correlations that make electrons heavier are left out.", "r²SCAN puts europium's filled 4f states too high, so the real crystal may be a semiconductor, with no Fermi surface.", "These are the figures of the magnetic order that is given, and can change much with that order.", "The remaining notes are on the crystal's structure and ground state.", "r²SCAN can make the volume of a compound of divalent Eu 5% too small.", "r²SCAN can give a metal moments that are too large, or that the real one lacks, and can choose the wrong order.", "r²SCAN's large moments on Mn made several metals' volumes over 5% too large in our tests."], "caution": "Some of these results are doubtful; see the notes after them.", "values": {"plasma_frequency_eV": 0.74, "rms_fermi_velocity_1e5_m_per_s": 1.86, "resistivity_times_mean_free_path_1e-16_ohm_m2": 175, "lowest_plasma_frequency_eV": 0.59, "highest_plasma_frequency_eV": 0.8, "resistivity_times_mean_free_path_along_best_axis_1e-16_ohm_m2": 152, "resistivity_times_mean_free_path_along_worst_axis_1e-16_ohm_m2": 252, "spin_polarisation_of_current_percent": 94}, "structure": {"cell": {"a": 4.256, "c": 7.079}, "sites": [["Eu", "1a", 0, 0, 0], ["Mn", "2d", "1/3", "2/3", 0.3804], ["As", "2d", "1/3", "2/3", 0.7361]], "relaxed_in": "r²SCAN", "starting_structure": "a measured one from the Crystallography Open Database"}, "ground_state": {"method": "r²SCAN", "program": "dft", "energy_above_hull_meV_per_atom": 0, "magnetic_order": "ferrimagnetic", "kind_of_order_is_decided_in_this_method": false}, "notes_on_the_results": {"notes": ["The plasma frequency is 0.80 eV in the ab plane and 0.59 along c, with a root mean square of 0.74.", "The resistivity times λ is 152 × 10⁻¹⁶ Ω m² in the ab plane and 252 along c, with a harmonic mean of 175.", "The mean plasma frequency is 0.73 eV for the majority spin and 0.12 eV for the minority spin, which add in squares. In these sums the two spins have 0.13 and 0.01 states per eV and atom, with root-mean-square velocities of 1.88 and 1.28 × 10⁵ m/s. With one relaxation time, the current's spin polarisation is 94%, in favour of the majority spin.", "In this method it has few carriers, whose number rests on a slight overlap of the bands, so these figures are only rough.", "The remaining notes are on the crystal's structure and ground state.", "The magnetic order is undecided, since the lowest states are too close to rank with confidence.", "In its magnetic order, a distortion shifts atoms by up to 0.02 Å, which is averaged out in the structure that is given.", "r²SCAN puts europium's filled 4f states too high, which often closes a gap, and then makes its magnetic order unreliable. In that functional the crystal's electrons nearly fill whole bands, so the real one may well be a semiconductor."]}, "run_times": {"this_property": ["r²SCAN single point with band energies, 5 runs (5 atoms, 1,176 k-points, spin-polarised): from 18 s (bands at 94 k-points) to 45 s (bands at 604 k-points) on 16 vCPUs (AMD EPYC), summing to 2.4 min.", "BoltzTraP2, band interpolation and Boltzmann transport, 3 runs (5 atoms, 11 bands): from 10 s (94 irreducible k-points) to 13 s (604 irreducible k-points) on 4 vCPUs (AMD EPYC), summing to 33 s.", "Together these used 41 vCPU-minutes."]}}